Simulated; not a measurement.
{"formula": "CsNaTlCl6", "space_group": "Cm", "property": "relaxed structure and formation energy", "method": {"name": "r²SCAN+rVV10", "program": "dft"}, "notes": ["The values with spin–orbit coupling rest on a further run, with no atom moved. All the others leave it out.", "The hull is built from a list of measured and predicted phases of these elements, in the same method. Most of those were relaxed by a learned potential and then loosely by DFT, which in a few left the potential's cell as it was.", "Without spin–orbit coupling, which lowers free atoms of Tl, Pb, Bi and Po, the cohesive energy is too high.", "The states at the Fermi level are averaged over about 0.1 eV.", "A label such as Cl1 counts that element's sites, in the structure's order.", "The formation energy is relative to bcc Cs, bcc Na, hcp Tl and Cl₂ molecules.", "Our list of phases has no other structure of this formula, so none was compared."], "caution": "Some of these results are doubtful; see the notes after them.", "values": {"formation_energy_eV_per_atom": -1.401, "energy_above_hull_meV_per_atom": 93, "cohesive_energy_eV_per_atom": 2.75, "band_gap_eV": 0.0, "states_at_fermi_level_per_eV_per_atom": 0.06, "unenhanced_sommerfeld_coefficient_mJ_per_K2_per_mol_of_atoms": 0.13, "density_g_per_cm3": 3.62, "volume_Å3_per_atom": 29.18, "magnetic_order": "none", "formation_energy_with_spin_orbit_eV_per_atom": -1.392, "band_gap_with_spin_orbit_eV": 0.0, "states_at_fermi_level_with_spin_orbit_per_eV_per_atom": 0.06, "dimensions_of_bonding": 3, "is_polar": true, "nearest_neighbours_Å": {"Tl–Cl": 2.43, "Cl–Cl": 2.71, "Na–Cl": 2.71, "Cs–Cl": 3.37}, "neighbours": {"Cs": "10 Cl (9 at 3.37 to 3.76 and 1 at 4.23 Å) [1 more Cl at 4.40 Å]", "Na": "7 Cl at 2.71 to 3.00 Å", "Tl": "7 Cl at 2.43 to 3.08 Å", "Cl1": "1 Na at 2.74 Å, 2 Tl at 2.77 Å and 1 Cs at 3.51 Å", "Cl2 and Cl3": "1 Tl at 2.43 to 2.60 Å, 1 Na at 2.71 to 2.80 Å and 2 Cs at 3.37 to 3.41 Å", "Cl4": "1 Tl at 2.44 Å, 2 Na at 2.90 Å and 1 Cs at 4.23 Å", "Cl5": "2 Cl at 2.71 and 2.72 Å (180° apart), 1 Na at 3.00 Å, 1 Tl at 3.08 Å and 2 Cs at 3.69 and 3.76 Å"}, "shortest_distances_of_other_pairs_Å": {"Na–Tl": 3.73}, "lowest_mixture_of_other_formulas": [{"formula": "Cs3Tl2Cl9", "space_group": "R-3c", "share_of_atoms": 0.518, "formation_energy_eV_per_atom": -1.647, "structure_is_from": "the Materials Project"}, {"formula": "Na3TlCl6", "space_group": "P-31c", "share_of_atoms": 0.37, "formation_energy_eV_per_atom": -1.665, "structure_is_by_analogy": true}, {"formula": "Cl2", "space_group": "Cmce", "share_of_atoms": 0.111, "formation_energy_eV_per_atom": -0.207, "structure_is_from": "the Materials Project"}], "energy_above_that_mixture_meV_per_atom": 93}, "structure": {"cell": {"a": 12.883, "b": 5.436, "c": 7.525, "beta": 94.6}, "sites": [["Cs", "2a", 0, 0, 0], ["Na", "2a", 0.3066, 0, 0.502], ["Tl", "2a", 0.609, 0, 0.5175], ["Cl", "2a", 0.0932, 0, 0.4506], ["Cl", "2a", 0.4614, 0, 0.2609], ["Cl", "2a", 0.4784, 0, 0.734], ["Cl", "2a", 0.7734, 0, 0.3765], ["Cl", "4b", 0.2384, 0.2506, 0.8288]], "relaxed_in": "r²SCAN+rVV10", "before_relaxation": {"source": "a calculated one from the Alexandria database", "space_group": "P1", "cell": {"a": 5.44, "b": 7.284, "c": 7.997, "alpha": 88.68, "beta": 89.46, "gamma": 68.37}, "sites": [["Cs", "1a", 0, 0, 0], ["Na", "1a", 0.2949, 0.3916, 0.5039], ["Tl", "1a", 0.5763, 0.7973, 0.5058], ["Cl", "1a", 0.0894, 0.8044, 0.4311], ["Cl", "1a", 0.4608, 0.0726, 0.2692], ["Cl", "1a", 0.4757, 0.0569, 0.7192], ["Cl", "1a", 0.4979, 0.5548, 0.7998], ["Cl", "1a", 0.7622, 0.4704, 0.3711], ["Cl", "1a", 0.9996, 0.5493, 0.8069]]}}, "notes_on_the_results": {"notes": ["DFT reaches this structure both by itself and after a learned potential has taken the relaxation's first steps. No distortion of lower symmetry was looked for, except any that an order of spins or orbitals brings, so the crystal may be unstable against one.", "The crystal's relaxation began in space group P1 with 9 atoms in the primitive cell, and ended within 0.03 Å of the higher symmetry of space group Cm.", "Through its 7 Cl, Na shares faces with 2 Tl, an edge with 1 Tl, and corners with 2 Na. Through its 7 Cl, Tl shares faces with 2 Na, an edge with 1 Na, and corners with 2 Tl. That count leaves out Cs.", "No moments survive from a start with parallel spins.", "In our runs, under 1% of the halogen-rich crystals that began from a measured structure were metals without moments. So the real crystal may distort, split its valences or take moments, and have a gap, though HSE06 seldom opened one in such a metal's own structure."], "on_the_method": {"known_error": "On compounds with a large volume per atom in our tests, it missed measured formation enthalpies by 0.06 eV per atom and volumes by 1.7% on average. Its competing phases and elements may have used any of our builds. Put on one zero, their energies agreed within 0.13 meV per atom in nine of ten, but about one magnetic run in fifty ended in another state."}}, "run_times": {"relaxation_and_ground_state": ["The learned potential PET-MAD, first guess at the structure, which DFT may not use (9 atoms): 16 s on 4 vCPUs (AMD EPYC).", "r²SCAN+rVV10 single point, 3 runs (9 atoms, spin-polarised): from 10 s (48 k-points) to 11 s (80 k-points, light settings) on 16 vCPUs (Intel Xeon), summing to 31 s.", "r²SCAN+rVV10 single point (9 atoms, 80 k-points, light settings): 11 s on 4 vCPUs (Intel Xeon).", "r²SCAN+rVV10 relaxation, 4 runs (9 atoms): from 11 s (60 k-points, 2 steps) to 2.2 min (160 k-points, 11 steps) on 16 vCPUs (Intel Xeon), summing to 3.4 min.", "r²SCAN+rVV10 single point with band energies (9 atoms, 192 k-points, bands at 454 k-points): 40 s on 16 vCPUs (Intel Xeon).", "r²SCAN+rVV10 single point with density of states (9 atoms, 80 k-points, 640-point k-mesh for the density of states): 14 s on 16 vCPUs (Intel Xeon).", "r²SCAN+rVV10+SOC single point with density of states (9 atoms, 80 k-points, 640-point k-mesh for the density of states): 2.4 min on 16 vCPUs (Intel Xeon).", "Together these used 1.9 vCPU-hours."]}}